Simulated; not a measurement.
{"formula": "BN", "space_group": "F-43m", "property": "point defect", "of": {"defect": "Al on B's site"}, "method": {"name": "HSE06 supercell at one k-point, with the atoms relaxed from where r²SCAN left them after a search in PBEsol, and corrected for its size, with r²SCAN's changes of energy in a larger supercell of 280 atoms", "program": "VASP 6.6.1, with our DFT code for the band gap and the permittivities, and pydefect 0.10.1 for the correction", "known_error": "This sort of defect wasn't checked systematically, but donors' levels deeper than 0.1 eV were 0.3 eV from measured ones on average, and anion vacancies' 0.5 eV; those tests had no larger supercell and no relaxation in the hybrid."}, "notes": ["Charges from +2 to −2 were calculated, in a supercell of 128 atoms whose images lie 10.2 Å apart. There, at one mean-value k-point, away from Γ, VASP relaxed twelve defect structures with PBEsol, and then, with r²SCAN, the best at each charge that the defect held. A relaxation stops, often at its first step in the second functional, once it is predicted to gain under 4 meV more in the first or 8 meV in the second, and that gain is counted. One that runs out of steps may have up to 50 meV left. The size correction (after Kumagai and Oba) uses a static permittivity of 6.9.", "An electron that might trap itself beside it wasn't sought. Only the nearest neighbours are listed, so longer bonds may be left out.", "The remaining notes are on the crystal's structure and ground state.", "The measured crystal that matches it was made under high pressure, and may be only metastable at normal pressure.", "A real form can lie above another if it is made at high pressure or temperature. DFT can also misrank two forms, as r²SCAN puts rutile above anatase, and hcp Co above bcc.", "The gap in r²SCAN is typically 20 to 30% too narrow, by our tests."], "caution": "Some of these results are doubtful; see the notes after them.", "structure": {"cell": {"a": 3.61}, "sites": [["B", "4a", 0, 0, 0], ["N", "4c", 0.25, 0.25, 0.25]], "relaxed_in": "r²SCAN", "starting_structure": "a measured one from the Crystallography Open Database"}, "values": {"host_band_gap_eV": 5.8, "stable_charges": [0], "transition_levels": []}, "ground_state": {"method": "r²SCAN", "program": "our DFT code", "energy_above_hull_meV_per_atom": 59, "magnetic_order": "none"}, "notes_on_the_results": {"notes": ["VASP then relaxed the perfect cell and one of the defect's structures in HSE06, on the same lattice. The perfect cell's atoms hardly moved. The valence-band top is the perfect cell's highest level, moved by r²SCAN's step from its k-point to the true top, and the gap of 5.8 eV is HSE06's by our DFT code.", "With r²SCAN, VASP also relaxed the states that are stable or nearly so in a larger supercell, of 280 atoms whose images lie 13.0 Å apart, and corrected them likewise. That changed their energies by −0.10 eV at 0. HSE06 wasn't run in that cell, and its energies at those charges are given the same changes.", "The defect is neutral at every Fermi level, with no level found in the gap. No positive state was found to be stable in the gap. No negative state was found to be stable in the gap.", "Counting from the valence-band top, the study from r²SCAN's energies, in the same gap, has no level in the gap.", "At a charge of 0, it has 4 N at 1.75 Å, where B had 4 N at 1.56 Å.", "The defect's own relaxation in HSE06 gained 0.02 eV at 0.", "HSE06 often makes so wide a gap too narrow, by a few tenths of an eV or, in the widest, by over 2 eV, so levels may lie further from one edge or both than is given, and one just inside the true gap may be missed.", "The remaining notes are on the crystal's structure and ground state.", "The crystal lies 59 meV per atom above another structure of this formula, a measured one (COD 9008997) in space group P6_3/mmc, whose strongest bonds, judged by their lengths, form layers."]}, "run_times": {"this_property": ["Our DFT code, r²SCAN single point (2 atoms, 9×9×9 k-mesh): 5 s on 4 vCPUs (AMD EPYC).", "Our DFT code, HSE06 single point with band energies (2 atoms, 432 k-points, bands at 1 k-point): 8 s on 16 vCPUs (AMD EPYC).", "Our DFT code, r²SCAN single point with band energies (2 atoms, 11×11×11 k-mesh, bands at 4 k-points): 2 s on 4 vCPUs (Intel Xeon 6975P-C).", "Our DFT code, r²SCAN DFPT Γ-point phonons, permittivity and Born charges with their ground state (2 atoms, 9×9×9 k-mesh, 9×9×9 k-mesh for the density and further k-points of its own for the field's response): 5 s on 4 vCPUs (Intel Xeon 6975P-C).", "pydefect, finite-size charge corrections, 12 runs: 2 to 4 s each on 4 vCPUs (Intel Xeon), summing to 27 s.", "Its runs, timed or not, include those on the perfect crystal, and the semilocal search for the defect's structures."]}}